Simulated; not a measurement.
{"formula": "Na3Rh3PuS8", "space_group": "R-3m", "property": "refractive index and optical absorption", "method": {"name": "r²SCAN by independent particles, moved to HSE06's gap, without excitons, local fields, phonons or spin–orbit coupling", "program": "dft", "known_error": "We have no test on magnets, and in our tests on 54 other crystals with direct gaps over 1.2 eV, it missed the refractive index measured below the gap by 3% on average."}, "notes": ["Spin–orbit coupling, which is left out, splits a partly filled f shell, and may change the gap and this spectrum markedly.", "The onsets share the error of HSE06's gap. We have no test on such magnets, and in our tests on four magnetic dioxides of actinides HSE06 missed the measured gap by 0.3 eV on average.", "The remaining notes are on the crystal's structure and ground state.", "A partly filled 5f shell has several states in r²SCAN, and a calculation can end in one that is up to 0.1 eV per atom above the lowest, with another gap and another ranking of the magnetic orders.", "r²SCAN puts the filled 5f levels of plutonium too high and the empty ones too low, so the real gap may be much wider than r²SCAN's.", "r²SCAN can choose the wrong magnetic order, or give one to a crystal that really has none."], "caution": "Some of these results are doubtful; see the notes after them.", "structure": {"cell": {"a": 7.136, "c": 19.771}, "sites": [["Na", "9d", 0.5, 0, 0.5], ["Rh", "9e", 0.5, 0, 0], ["Pu", "3a", 0, 0, 0], ["S", "6c", 0, 0, 0.2719], ["S", "18h", 0.1511, 0.8489, 0.5952]], "relaxed_in": "r²SCAN", "starting_structure": "a calculated one from the Alexandria database"}, "values": {"refractive_index_at_long_wavelengths": 2.85, "electronic_permittivity": 8.14, "refractive_index_at_589_nm": 3.32, "refractive_index_at_589_nm_by_polarisation": {"across c": 3.54, "along c": 2.88}, "birefringence_at_long_wavelengths": 0.437, "birefringence_at_589_nm": 0.681, "abbe_number": null, "onset_of_direct_absorption_at_1_per_μm_eV": 2.14, "onset_above_band_gap_eV": 0.45, "onset_of_direct_absorption_at_10_per_μm_eV": 2.56, "direct_absorption_at_589_nm_per_μm": 0.66, "efficiency_of_an_ideal_solar_cell_0.5_μm_thick_by_direct_absorption_percent": 18.7}, "ground_state": {"method": "r²SCAN", "program": "dft", "energy_above_hull_meV_per_atom": 56, "magnetic_order": "antiferromagnetic"}, "notes_on_the_results": {"notes": ["Every transition is moved up by 1.02 eV, which makes the least direct gap 1.72 eV, as in HSE06. The band gap in HSE06 is 1.69 eV, and without phonons nothing is absorbed between the two.", "The transition across r²SCAN's least direct gap is forbidden or nearly so: its Kane energy 2|p|²/m is under 0.01 eV. The first transition at that point whose mean Kane energy is 1 eV or more lies 1.80 eV higher.", "Direct absorption that is under 1 per μm, but can still matter in a thick piece, begins at the least direct gap of 1.72 eV.", "Some polarisation reaches 1 per μm at 1.96 eV, and at 2.15 eV all of them do, a spread of 0.20 eV. By axis, it is first reached at 2.15 eV across c and 2.12 eV along c. In between, the strongest absorption falls back to 0.62 per μm, at 2.06 eV.", "Up to 9 eV, the mean ε₂, smoothed by 0.1 eV, has peaks of 11 at 3.6 eV, 7.6 at 4.9 eV, 7.1 at 5.9 eV and 5.5 at 7.8 eV.", "Light of 589 nm lies above the direct gap, so the index there is the real part of a complex one, which we haven't tested and which can change fast with the wavelength. The mean index rises by 0.5218 from 656 to 486 nm, for an Abbe number of 4.5, which doesn't count, since the crystal absorbs at or near those wavelengths.", "The mean indices, the absorption, its onsets and the efficiency are from n and k averaged over the three principal polarisations, whose permittivities are the eigenvalues of the complex tensor. The electronic permittivity is the mean of those eigenvalues in the static limit, and so needn't be the mean index squared. At 589 nm the three polarisations have indices of 2.88, 3.51 and 3.56, and coefficients 4πk/λ of 0.86, 0.61 and 0.51 per μm. The calculated state has less symmetry than the space group, so the principal polarisations aren't those that the space group singles out, and this spectrum is that of one domain. A figure across c is from ε averaged over that plane. The onsets that are given for single polarisations are for linear ones, which needn't be these. Where the polarisations differ much, a real film or powder can be far from their mean, depending on its grains' size and orientation.", "Sunlight (AM1.5G) offers 22.9 mA/cm² above the band gap of 1.69 eV, of which a film 500 nm thick on a mirror, with no reflection at its front, absorbs 14.8. With only the radiative loss of a perfect absorber with that gap, a film's efficiency would be 18.7%. That is as uncertain as the absorption near the edge.", "The shift exceeds the gap that it corrects, so the strength of the absorption near the edge is uncertain. Where that absorption is strong, the index is uncertain too, even at long wavelengths. A first run for the transitions at the least direct gap, which isn't listed, settled in another electronic state. It was repeated from the ground state's saved density, and its time includes finding that density again. That density is from an SCF without the optical output, with a smearing of 0.05 eV, starting moments of up to 4.02 μB (the ground state's reach 4.02) and the setting mixing: {negative_modes: turned}. The listed iterations are the optical run's alone. In a magnet one shift for all transitions is crude, and those within an ion's own shell, which colour many such crystals, are missing. With Pu, spin–orbit coupling could lower the edge by anything from almost nothing to about 1.2 eV, and no value from this spectrum is corrected for that. If p, d or f levels of Pu form a band edge, spin–orbit coupling mixes them, which can brighten a weak or forbidden transition, though not one that parity forbids, and can shrink the spread between polarisations. r²SCAN misplaces the f levels of Pu, so the transitions from or to them are unreliable.", "The order of its spins splits polarisations that the given structure makes alike, so the spread of the onsets is unsure, and the birefringence may owe something to that order.", "The remaining notes are on the crystal's structure and ground state.", "The ground state's moments on plutonium are the spins alone, without the orbital moments that spin–orbit coupling brings. The real moments on plutonium, and their order, may be quite different, or they may vanish.", "The ground state's band edges weren't searched for again with spin–orbit coupling, so its gap with that may be too wide."]}, "run_times": {"this_property": ["HSE06 single point with band energies, 2 runs (30 atoms, 18 k-points, bands at 7 k-points, spin-polarised): 17 to 22 min each on 32 vCPUs (Intel Xeon).", "PBEsol+U single point, 2 runs (30 atoms, 4 k-points, spin-polarised): 46 to 75 s each on 4 vCPUs (Intel Xeon).", "PBEsol+U single point (30 atoms, 4 k-points, spin-polarised): 56 s on 16 vCPUs (Intel Xeon).", "PBEsol+U search for the lowest filling of the orbitals (30 atoms, 4 k-points, spin-polarised, light settings): 3.1 min on 4 vCPUs (Intel Xeon).", "r²SCAN single point with independent-particle optics, 2 runs (30 atoms, 72 k-points, spin-polarised): 4.2 min (1 k-point for the optics, 96 empty bands) and 51 min (167 empty bands, k·p interpolation between the k-points) on 16 vCPUs (Intel Xeon).", "Together these used 36 vCPU-hours."]}}